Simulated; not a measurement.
{"formula": "Ba6Sr3Pd", "space_group": "R-3m", "property": "electric field gradients and quadrupole couplings", "method": {"name": "r²SCAN", "program": "our DFT code", "known_error": "In our tests on 74 crystals, 83 quadrupole couplings of various elements lay typically 10% from the measured ones, and within 25% four times in five, though small ones can be far off."}, "notes": ["The gradients are for atoms at rest. Vzz is the tensor's principal value of largest size. A coupling is the size of eQVzz/h, for the isotope's tabulated quadrupole moment Q (Stone, IAEA, INDC(NDS)-0833, 2021). A site's number counts its element's sites in the structure's order."], "caution": "Some of these results are doubtful; see the notes after them.", "values": {"sites": {"Ba1": {"Vzz_1e21_V_per_m2": -1.99, "asymmetry": 0.22, "Vzz_axis": "at 20° to its shortest bond (to Pd)", "isotope": "137Ba", "quadrupole_coupling_size_MHz": 11.3, "highest_NQR_line_MHz": 5.71}, "Ba2": {"Vzz_1e21_V_per_m2": -3.06, "asymmetry": 0.34, "Vzz_axis": "towards a neighbouring Pd", "isotope": "137Ba", "quadrupole_coupling_size_MHz": 17.5, "highest_NQR_line_MHz": 8.91}, "Sr": {"Vzz_1e21_V_per_m2": 0.56, "asymmetry": 0.4, "isotope": "87Sr", "quadrupole_coupling_size_MHz": 4.11, "highest_NQR_line_MHz": 0.676}, "Pd1": {"Vzz_1e21_V_per_m2": null}, "Pd2": {"Vzz_1e21_V_per_m2": 1.72, "asymmetry": 0.0, "isotope": "105Pd", "quadrupole_coupling_size_MHz": 27.4, "highest_NQR_line_MHz": 8.21}}}, "structure": {"cell": {"a": 13.537, "c": 22.003}, "sites": [["Ba", "18h", 0.1092, 0.8908, 0.0828], ["Ba", "18h", 0.1093, 0.8907, 0.4151], ["Sr", "18h", 0.1084, 0.8916, 0.7526], ["Pd", "3a", 0, 0, 0], ["Pd", "3b", 0, 0, 0.5]], "relaxed_in": "r²SCAN", "starting_structure": "a calculated one from the Alexandria database"}, "ground_state": {"method": "r²SCAN", "program": "our DFT code", "energy_above_hull_meV_per_atom": 0, "magnetic_order": "none", "kind_of_order_is_decided_in_this_method": false}, "notes_on_the_results": {"notes": ["In 10²¹ V/m², Vzz comes out as −0.23 (asymmetry 0.00) at Pd1. That isn't given as a value, since it changes much with the k-points.", "The gradient at Pd2 is what is left of large parts that cancel. In our repeats of gradients over 0.3 × 10²¹ V/m² that passed our other checks, our DFT code's and VASP's sizes differed by over a quarter at 3 of 36 sites of Pd and 12 of 55 of Pt.", "At Sr and Pd2, a coarser mesh of k-points may change the gradient by up to a quarter, or by 0.04 × 10²¹ V/m² where it is small.", "The remaining notes are on the crystal's structure and ground state.", "No moments are counted, by the atomic spheres and the net moment, but the run that gives the ground state's energy is spin-polarised, which the real crystal may not be. Its spin density's absolute value adds up to 0.50 μB per atom. Other results here may be for a state without spin. A rougher run with a net moment of 2 μB held in the primitive cell lay 30 meV per atom lower, so a state with moments probably lies lower."]}, "run_times": {"this_property": ["Our DFT code, r²SCAN single point with electric field gradients, 2 runs (20 atoms): 19 s (80 k-points) and 36 s (175 k-points) on 16 vCPUs (AMD EPYC)."]}}